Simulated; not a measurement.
{"formula": "Ag7RhF12", "space_group": "R-3", "property": "magnetic ground state among collinear orders", "method": {"name": "r²SCAN", "program": "dft", "known_error": "On oxides and halides that come out as metals without a U in our tests, it told rightly whether a magnet has a net moment or is an antiferromagnet in 25 of 44, and gave moments to 32 of 38 that have no magnetic order. Its competing phases and elements may have used any of our builds. Put on one zero, their energies agreed within 0.13 meV per atom in nine of ten, but about one magnetic run in fifty ended in another state."}, "notes": ["The moments are spins alone, and a site's is that within a sphere whose radius is about 0.4 of its atom's shortest bond.", "A label such as Ag2 counts that element's sites, in the structure's order.", "Without a U, r²SCAN can turn an insulating oxide or halide with moments into a metal.", "r²SCAN can give a metal moments that are too large, or that the real one lacks, and can choose the wrong order."], "caution": "Some of these results are doubtful; see the notes after them.", "values": {"magnetic_order": "ferromagnetic", "kind_of_order_is_decided_in_this_method": true, "net_moment_μB_per_formula_unit": 2.0, "magnetisation_T": 0.078, "site_moments_μB": {"Ag2": 0.17, "Rh": 0.23, "F2": 0.08}, "spin_polarisation_at_fermi_level_percent": -91, "whole_band_gap_of_the_insulating_spin_eV": 1.63, "list_of_orders": [{"order": "parallel spins", "energy_meV_per_magnetic_atom": 0}, {"order": "no moments", "energy_meV_per_magnetic_atom": 9.3}, {"order": "spins opposed in all of the Rh–Rh pairs at 6.51 Å (no moment on Ag)", "energy_meV_per_magnetic_atom": 9.8}]}, "structure": {"cell": {"a": 12.58, "c": 6.51}, "sites": [["Ag", "3a", 0, 0, 0], ["Ag", "18f", -0.0044, 0.4281, 0.1776], ["Rh", "3b", 0, 0, 0.5], ["F", "18f", 0.0116, 0.1293, 0.6831], ["F", "18f", 0.0477, 0.4284, 0.78]], "relaxed_in": "r²SCAN", "starting_structure": "a calculated one from the Alexandria database"}, "ground_state": {"method": "r²SCAN", "program": "dft", "energy_above_hull_meV_per_atom": 70}, "notes_on_the_results": {"notes": ["By their coarse meshes of k-points, the list's energies can be several meV off.", "The polarisation is averaged over about 0.1 eV, and is negative since it favours the minority spin.", "The pairs that F bridges at over 140° are Ag–F–Rh at 4.32 Å (148°).", "This is the lowest state found from ten collinear starts. The list's distances and energies, per magnetic atom, are from rougher runs with fewer k-points, on the structure relaxed from parallel spins. With the two compared states relaxed and with the full k-points, the best other state lies 8.7 meV per magnetic atom higher. The atoms that count as magnetic here are 6/7 of the Ag and all of the Rh.", "The Rh ions lie on a symmetry axis and, by a rough count from the net moment, may have their d level partly filled, and no run started from a Jahn–Teller distortion that alternates from ion to ion. So r²SCAN could have missed a gap that needs such a distortion, or an order of the orbitals or charges.", "It is a half-metal, with its gap in the majority spin. The polarisation's average reaches an edge of that gap, so the polarisation isn't a half-metal's 100% in the other spin, and the crystal may only be near one."]}}